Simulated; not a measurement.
{"formula": "RbOH·H2O", "space_group": "Cmc2_1", "property": "phonon spectrum", "method": {"name": "harmonic phonons by finite displacements in r²SCAN", "program": "The DFT code for the forces and phonopy 4.13 for the interpolation, with our own scripts for the force constants and sums", "known_error": "In our tests of r²SCAN on insulators without moments, the highest optical frequency at Γ, without any longitudinal shift, was typically 1.3% from the measured one (91 crystals) and the entropy at 298 K 1.2% (62), with nine in ten within about 6 and 4%, but one soft polar mode was 30% too low."}, "notes": ["The force constants are from frozen waves at 12 distinct wavevectors, on a superlattice that is at least 14 Å across.", "The LO–TO splitting is from Born charges and ε∞ found by perturbation theory with r²SCAN.", "The sums over the modes are given whether or not the crystal survives to each temperature, and leave out anharmonicity and thermal expansion.", "An instability between the calculated wavevectors could be missed, as could a weak one to a uniform strain.", "The Debye temperature is that of a Debye spectrum with the same mean frequency, and can lie far from the usual one, which rests on the sound waves.", "The dispersion's lines are in the reciprocal axes of the conventional cell, and run from Γ up to the wave that doubles the primitive cell. A point with * is interpolated, which is least sure for the lowest branches, and can make a real mode imaginary. At ζ = 0 the longitudinal modes have their shift for that direction.", "Wavevectors q are in the reciprocal axes of the conventional cell. After ≡ comes the shortest equivalent one.", "The remaining notes are on the crystal's structure and ground state.", "The gap in r²SCAN is typically 20 to 30% too narrow, by our tests."], "values": {"has_imaginary_modes": false, "highest_frequency_cm-1": 3705, "optical_frequencies_at_gamma_cm-1": [49, 59, 67, 96, 114, 119, 126, 143, 160, 161, 184, 279, 280, 322, 348, 647, 679, 696, 725, 966, 967, 1067, 1068, 1090, 1139, 1744, 1749, 2631, 2632, 2836, 2853, 3679, 3705], "frequencies_at_zone_boundary_cm-1": {"q = (0, 0, 1/2)": [36, 36, 42, 42, 88, 88, 117, 117, 124, 124, 150, 150, 188, 188, 280, 280, 336, 336, 665, 665, 712, 712, 966, 966, 1083, 1083, 1114, 1114, 1747, 1747, 2631, 2631, 2848, 2848, 3698, 3698], "q = (1, 0, 0) ≡ (0, 1, 0)": [41, 52, 61, 66, 68, 72, 108, 114, 118, 139, 152, 165, 173, 195, 276, 279, 324, 357, 659, 681, 696, 725, 964, 970, 1069, 1074, 1085, 1144, 1746, 1755, 2631, 2632, 2876, 2888, 3679, 3704], "q = (1/2, 1/2, 0)": [48, 48, 56, 65, 72, 78, 102, 103, 123, 141, 152, 164, 174, 177, 308, 324, 363, 379, 635, 665, 731, 738, 1016, 1019, 1064, 1090, 1106, 1135, 1709, 1712, 2766, 2779, 2790, 2871, 3679, 3703], "q = (1, 0, 1/2) ≡ (0, 1, 1/2)": [62, 62, 64, 64, 91, 91, 111, 111, 126, 126, 156, 156, 186, 186, 278, 278, 340, 340, 670, 670, 711, 711, 967, 967, 1075, 1075, 1114, 1114, 1750, 1750, 2631, 2631, 2866, 2866, 3694, 3694], "q = (1/2, 1/2, 1/2)": [63, 63, 71, 71, 86, 86, 102, 102, 143, 143, 148, 148, 181, 181, 315, 315, 370, 370, 649, 649, 731, 731, 1016, 1016, 1098, 1098, 1105, 1105, 1710, 1710, 2763, 2763, 2819, 2819, 3693, 3693]}, "dispersion_cm-1": {"(ζ, 0, 0)": {"ζ = 0": [0, 0, 0, 49, 59, 67, 96, 119, 126, 139, 143, 160, 161, 184, 279, 322, 348, 373, 647, 679, 707, 725, 966, 986, 1067, 1068, 1091, 1139, 1744, 1749, 2632, 2836, 2846, 2853, 3679, 3705], "ζ = 1/2": [45, 48, 60, 65, 74, 76, 100, 103, 122, 143, 152, 164, 175, 176, 308, 324, 363, 379, 636, 665, 732, 738, 1015, 1020, 1063, 1090, 1106, 1135, 1709, 1712, 2765, 2782, 2786, 2872, 3680, 3704], "ζ = 1": [41, 52, 61, 66, 68, 72, 108, 114, 118, 139, 152, 165, 173, 195, 276, 279, 324, 357, 659, 681, 696, 725, 964, 970, 1069, 1074, 1085, 1144, 1746, 1755, 2631, 2632, 2876, 2888, 3679, 3704]}, "(0, ζ, 0)": {"ζ = 0": [0, 0, 0, 49, 59, 67, 96, 115, 119, 143, 158, 160, 172, 208, 279, 280, 322, 355, 665, 679, 696, 725, 966, 967, 1068, 1074, 1090, 1139, 1748, 1749, 2631, 2632, 2853, 2900, 3679, 3705], "ζ = 1/2": [25, 40, 45, 59, 61, 69, 103, 112, 117, 144, 156, 164, 169, 203, 277, 280, 323, 356, 663, 682, 696, 726, 964, 969, 1068, 1073, 1087, 1141, 1746, 1753, 2630, 2632, 2862, 2896, 3680, 3705], "ζ = 1": [41, 52, 61, 66, 68, 72, 108, 114, 118, 139, 152, 165, 173, 195, 276, 279, 324, 357, 659, 681, 696, 725, 964, 970, 1069, 1074, 1085, 1144, 1746, 1755, 2631, 2632, 2876, 2888, 3679, 3704]}, "(0, 0, ζ)": {"ζ = 0": [0, 0, 0, 49, 59, 67, 107, 115, 119, 126, 143, 161, 184, 206, 279, 280, 323, 348, 647, 680, 696, 725, 966, 967, 1067, 1090, 1098, 1139, 1744, 1750, 2631, 2632, 2836, 2870, 3690, 3705], "ζ = 1/4*": [20, 25, 46, 52, 56, 82, 115, 116, 117, 126, 144, 158, 184, 200, 280, 280, 327, 344, 653, 675, 701, 721, 965, 967, 1072, 1094, 1096, 1132, 1745, 1749, 2631, 2632, 2839, 2862, 3692, 3703], "ζ = 1/2": [36, 36, 42, 42, 88, 88, 117, 117, 124, 124, 150, 150, 188, 188, 280, 280, 336, 336, 665, 665, 712, 712, 966, 966, 1083, 1083, 1114, 1114, 1747, 1747, 2631, 2631, 2848, 2848, 3698, 3698]}}, "density_of_states": {"bin_width_cm-1": 200, "percent_of_modes": [39, 11, 0, 11, 3, 13, 0, 0, 6, 0, 0, 0, 0, 6, 5, 0, 0, 0, 6]}, "mean_frequency_cm-1": 943, "mean_frequency_by_element_cm-1": {"Rb": 76, "O": 322, "H": 1645}, "debye_temperature_of_the_mean_frequency_K": 1808, "widest_gap_cm-1": 875, "branch_groups": [{"branches": 14, "range_cm-1": [0, 208], "kinetic_energy_percent": {"O": 54, "Rb": 43}}, {"branches": 4, "range_cm-1": [275, 384], "kinetic_energy_percent": {"O": 92}}, {"branches": 2, "range_cm-1": [635, 682], "kinetic_energy_percent": {"H": 97}}, {"branches": 2, "range_cm-1": [696, 738], "kinetic_energy_percent": {"H": 97}}, {"branches": 2, "range_cm-1": [964, 1020], "kinetic_energy_percent": {"H": 98}}, {"branches": 4, "range_cm-1": [1063, 1144], "kinetic_energy_percent": {"H": 97}}, {"branches": 2, "range_cm-1": [1709, 1755], "kinetic_energy_percent": {"H": 95}}, {"branches": 4, "range_cm-1": [2630, 2900], "kinetic_energy_percent": {"H": 93}}, {"branches": 2, "range_cm-1": [3679, 3705], "kinetic_energy_percent": {"H": 94}}], "zero_point_energy_meV_per_atom": 175.3, "vibrational_free_energy_meV_per_atom": {"50 K": 175, "100 K": 172, "200 K": 160, "298 K": 143, "600 K": 64, "1000 K": -83}, "vibrational_entropy_J_per_K_mol_atoms": {"50 K": 2.9, "100 K": 7.6, "200 K": 14.5, "298 K": 19.5, "600 K": 30.3, "1000 K": 40.0}, "isochoric_heat_capacity_J_per_K_mol_atoms": {"50 K": 4.9, "100 K": 8.4, "200 K": 11.5, "298 K": 13.6, "600 K": 17.5, "1000 K": 20.3}, "isochoric_specific_heat_at_298_K_J_per_g_K": 0.676, "mean_on_site_force_constant_N_per_m": {"Rb": 38, "O": 382, "H": 226}, "rms_displacement_along_one_axis_at_298_K_Å": {"Rb": 0.155, "O": 0.171, "H": 0.19}, "rms_displacement_along_one_axis_at_0_K_Å": {"Rb": 0.055, "O": 0.082, "H": 0.134}, "rms_displacement_by_axis_at_298_K_Å": {"Rb": {"a": 0.154, "b": 0.159, "c": 0.15}, "O": {"a": 0.156, "b": 0.176, "c": 0.18}, "H": {"a": 0.183, "b": 0.196, "c": 0.191}}}, "structure": {"cell": {"a": 4.225, "b": 10.909, "c": 5.973}, "sites": [["Rb", "4a", 0, 0.1526, 0], ["O", "4a", 0, 0.1592, 0.4905], ["O", "4a", 0, 0.4666, 0.1015], ["H", "4a", 0, 0.4892, 0.2582], ["H", "8b", 0.1914, 0.1088, 0.5355]], "relaxed_in": "r²SCAN", "starting_structure": "a calculated one from the Materials Project"}, "ground_state": {"method": "r²SCAN", "program": "dft", "energy_above_hull_meV_per_atom": 0, "magnetic_order": "none"}, "notes_on_the_results": {"notes": ["The optical frequencies at Γ are without the shift of the longitudinal modes, which takes none above the highest.", "The zone's boundary is listed only where a wave doubles the cell. The softest mode there has 75% of its kinetic energy on Rb and 23% on O, and moves the atoms mostly along a."]}, "run_times": {"this_property": ["r²SCAN single point, 23 runs (12 atoms, 96 k-points): 8 to 13 s each on 4 vCPUs (AMD EPYC), summing to 4.2 min.", "r²SCAN single point, 181 runs: from 4 s (24 atoms, 48 k-points) to 14 s (48 atoms, 24 k-points) on 16 vCPUs, summing to 29 min.", "r²SCAN DFPT permittivity and Born charges with their ground state (12 atoms, 80 k-points, further k-points of its own for the field's response): 10 s on 16 vCPUs (AMD EPYC).", "phonopy, phonon spectrum and thermal properties from given force constants (12 atoms): 4 s on 4 vCPUs (AMD EPYC).", "phonopy, phonon density of states from given force constants (12 atoms): 3 s on 4 vCPUs (AMD EPYC).", "phonopy, phonon dispersion from given force constants (12 atoms): 2 s on 4 vCPUs (AMD EPYC).", "Together these used 8.0 vCPU-hours."]}}